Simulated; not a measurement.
{"property": "migration barrier of a dopant or an impurity", "host": "Al2O3", "host_structure": "θ-phase", "guest": "Hf", "defect": "interstitial Hf", "charge": 4, "unpaired_electrons": 0, "choice_of_charge": "A rough first look in r²SCAN tried the charges +4, +3 and +2. This one was taken as the lowest of those over part of the gap. It needn't be the stable one at a given Fermi level.", "definition": "The highest point of the lowest path that was found on which the guest can travel without end in at least one direction, counted from the defect's lowest form (a form is a relaxed local minimum), at a fixed charge and spin. As for diffusion in equilibrium, the path needn't pass through that form, though a guest that starts there has to get out of it first. The guest may take a host atom's site while that atom stays beside it (within 3.3 Å for the lowest form, unless the path has a lower one, and about 4.7 Å on the way, or 0.3 Å more in the larger cell). It leaves out the energy to form the defect, and any trapping at others.", "method": "Plane-wave PAW DFT in our DFT code, on the host's r²SCAN lattice, with the supercell fixed and all atoms free. Forms were relaxed from many starts and joined by climbing-image elastic bands, in r²SCAN at 420 eV, in 100 sites with one mean-value k-point. The search then went on from its low forms and hops in 240 sites with the Γ point. In all it took 245 relaxations and 221 bands in r²SCAN. r²SCAN's barrier is from single points on the deciding structures, at 520 eV with one mean-value k-point. HSE06's adds to each of those the change from r²SCAN to HSE06 in the 100-site cell, where both relaxed the forms and the bands. HSE06 had no search of its own. The barrier has no spin polarisation. Single points at 420 eV, with the searches' k-points, then tested the lowest form and the highest saddle against r²SCAN's triplet and, if that lay under 2.5 eV above, against a start with opposite spins. Warnings about magnetism can come from those. A charged cell has a uniform background, and no correction, which would nearly cancel in a barrier. There is no zero-point, thermal, spin–orbit or added dispersion term.", "known_errors": "Against measured barriers of interstitials, r²SCAN missed 13 in covalent semiconductors, mostly silicon, by 0.11 eV on average (at worst 0.75 too low); 5 of H, Li and He in TiO₂, SnO₂ and In₂O₃ by 0.42 eV on average (at worst 1.15 too low); and 10 loosely measured ones, most in nitrides, by 0.43 eV on average (at worst 1.15 too low). HSE06 did about as well. None was of a halogen or in HfO₂, ZrO₂ or Al₂O₃, and a measured barrier can include trapping or be along a harder direction. The search can miss a lower form or path. A second one, with other random starts and twice the effort, moved 3 of 97 barriers by over 0.1 eV. VASP, on the same structures, came within 0.02 eV of 18 r²SCAN barriers of closed-shell defects in hosts with a gap, on average, and 0.11 at worst.", "doubts": ["Some of these results are doubtful; see the notes after them."], "migration_barrier_eV": {"r2SCAN": 1.99, "HSE06": 2.1}, "r2SCAN_barrier_is_for_travel": "along [0 1 0]", "directions": {"about": "These are r²SCAN's as relaxed, and those by extent count from form A. Directions and planes are in the conventional cell, and stand for their equivalents, which together may span more dimensions than one path does. All but the lowest had a lighter search, and so are upper bounds.", "r2SCAN_barriers_by_extent_of_travel_eV": {"along [0 1 0]": 1.99, "within the (1 0 0) plane": 2.92, "in all three dimensions": 3.18}}, "path": {"about": "Structures and energies here are r²SCAN's as relaxed, before the final single points, and energies count from form A. A letter stands for all of a form's copies by symmetry, and a hop may be taken either way. Up to five of the lowest forms are listed, with those on the path. Other atoms than those named may lie well off their sites.", "forms": {"A": {"r2SCAN_energy_eV": 0.0, "is": "Hf between the sites, with a displaced Al atom 2.9 Å from it. Nearest to the guest are 6 O at 1.99 to 2.23 Å."}, "B": {"r2SCAN_energy_eV": 0.63, "is": "Hf on a site of Al, with a displaced Al atom 3.3 Å from it. Nearest to the guest are 6 O at 2.00 to 2.13 Å."}, "C": {"r2SCAN_energy_eV": 0.7, "is": "Hf between the sites, with a displaced Al atom 2.9 Å from it. Nearest to the guest are 6 O at 1.97 to 2.24 Å."}, "D": {"r2SCAN_energy_eV": 0.79, "is": "Hf 0.4 Å from a site of Al, with a displaced Al atom 3.0 Å from it. Nearest to the guest are 6 O at 1.99 to 2.19 Å."}, "E": {"r2SCAN_energy_eV": 0.84, "is": "Hf 0.4 Å from a site of Al, with a displaced Al atom 2.9 Å from it. Nearest to the guest are 6 O at 2.00 to 2.18 Å."}, "F": {"r2SCAN_energy_eV": 1.54, "is": "Hf between the sites, with a displaced Al atom 2.7 Å from it. Nearest to the guest are 5 O at 1.89 to 2.27 Å."}}, "hops": [{"hop": 1, "between": ["C", "A"], "largest_moves": "Al by 1.1 Å", "r2SCAN_energies_along_it_eV": [0.7, 0.75, 0.47, 0.13, 0.0]}, {"hop": 2, "between": ["C", "F"], "largest_moves": "Al by 1.3 Å and Hf by 0.7 Å", "r2SCAN_energies_along_it_eV": [0.7, 0.75, 0.93, 1.39, 1.78, 1.65, 1.54]}, {"hop": 3, "between": ["F", "F"], "largest_moves": "Hf by 1.3 Å and Al by 1.1 Å", "r2SCAN_energies_along_it_eV": [1.54, 1.77, 1.99, 1.65, 1.6, 1.54, 1.54], "is_the_highest": true}, {"hop": 4, "between": ["C", "C"], "largest_moves": "Al by 1.4 Å and Al by 1.4 Å", "r2SCAN_energies_along_it_eV": [0.7, 0.87, 1.04, 0.98, 0.77, 0.7]}], "a_sequence_of_hops_that_repeats": [1, 2, 3, 2, 4, 1], "at_the_highest_saddle": "Nearest to the guest are 6 O at 1.89 to 2.18 Å."}, "r2SCAN_as_relaxed_by_sites_in_the_supercell_eV": {"240": 1.99, "100, for the larger cell's form and saddle": 1.6}, "structures": {"about": "The cells are the host's r²SCAN ones. The atoms are those within 4.5 Å of the guest, in Å from it, as r²SCAN relaxed them. The saddle needn't lie beside the lowest form.", "space_group": "C2/m (12)", "conventional_cell_ang": [[11.807, 0.0, 0.0], [0.0, 2.909, 0.0], [-1.365, 0.0, 5.451]], "supercell_ang": [[2.729, 8.728, -10.903], [2.729, -8.728, -10.903], [-13.171, 0.0, 5.451]], "lowest_form": ["Hf 0.00 0.00 0.00", "O -1.98 -0.09 -0.15", "O 0.61 1.35 -1.34", "O 0.61 -1.41 -1.32", "O 2.02 -0.04 0.53", "O -0.44 1.30 1.65", "O -0.47 -1.41 1.67", "Al -2.17 -1.55 1.05", "Al 0.75 -0.04 -2.79", "Al -2.21 1.54 1.12", "Al 2.45 1.50 -0.76", "Al 2.43 -1.56 -0.74", "O -1.15 -0.05 -2.86", "Al -0.74 -0.03 2.99", "O 2.58 -0.03 -2.03", "O -1.89 2.75 -0.22", "Al 2.49 -0.04 2.28", "O -1.88 -2.84 -0.22", "O -2.54 -0.02 2.27", "O 2.06 2.85 0.46", "O 2.06 -2.93 0.46", "O 1.13 -0.05 3.44", "Al -3.69 -0.02 -0.82", "Al 0.67 2.88 -2.65", "Al 0.66 -2.95 -2.65", "Al -2.09 1.39 -3.18", "Al -2.09 -1.50 -3.22", "Al -0.66 2.91 2.87", "Al -0.65 -2.95 2.88", "O -3.96 1.28 0.56", "O 0.99 1.44 -3.83", "O 1.00 -1.51 -3.83", "O -3.46 1.40 -2.01", "Al -0.82 4.17 -0.04", "O -3.45 -1.48 -2.02", "O -1.18 2.86 -2.94", "O -3.98 -1.52 0.58", "O -1.18 -2.95 -2.91", "Al -0.82 -4.25 -0.07", "Al 2.43 2.87 2.17", "O 2.52 2.89 -2.05", "O 2.52 -2.95 -2.04", "Al 2.45 -2.94 2.17", "O -2.43 2.79 2.40", "O 3.39 1.43 2.48", "O 4.21 1.42 -0.32", "O 3.40 -1.50 2.47", "O 0.48 4.26 -1.29", "O 4.21 -1.49 -0.34"], "highest_saddle": ["Hf 0.00 0.00 0.00", "O -0.62 0.01 1.79", "O 0.68 0.05 -1.86", "O 1.68 -1.28 0.23", "O -1.69 -1.30 -0.34", "O 1.73 1.28 0.26", "O -1.69 1.33 -0.35", "Al 2.36 -0.09 -1.15", "Al -2.48 0.00 1.09", "Al 0.92 2.90 0.12", "Al 0.89 -2.92 0.11", "O -0.37 2.85 1.40", "O -0.38 -2.85 1.41", "O 0.47 -2.87 -1.60", "O 0.61 2.85 -1.62", "Al -0.58 1.47 2.96", "Al -0.58 -1.47 2.95", "Al 0.85 -1.54 -2.92", "Al 0.78 1.52 -2.95", "Al -2.28 -1.45 -2.10", "Al -2.31 1.45 -2.09", "O -2.46 1.51 2.18", "O -2.45 -1.51 2.18", "O 1.27 -1.46 3.08", "O 1.28 1.45 3.08", "Al -2.19 2.95 0.83", "O -1.00 -1.43 -3.35", "O 2.62 -1.41 -2.32", "Al -2.19 -2.97 0.84", "O -1.02 1.46 -3.34", "O 2.95 1.31 -2.22", "O -3.24 0.00 -2.31", "O 3.97 -0.02 -0.34", "Al 2.21 0.00 3.39", "Al 3.66 1.49 0.92", "O 3.49 -0.01 2.12", "O -4.11 0.00 0.42", "Al 3.75 -1.50 0.89", "O -0.93 0.00 4.08", "O 0.98 0.02 -4.19"]}, "notes_on_the_results": {"doubts": ["The lowest form distorts the whole of the smaller supercell, so paths through it had only the larger one's lighter search.", "In r²SCAN a form with the displaced host atom further from the guest, or the host further rearranged, lies up to 0.3 eV below the lowest compact form. It isn't the zero here, so the barrier may be too low by that much, or the defect may break up before it travels."]}, "warnings_in_any_run_including_those_set_aside": {"cutoff_below_recommended": "The cutoff of 420 eV is below the recommended 500 eV.", "changed_orbitals": "An atom's p, d or f electrons moved to other orbitals or atoms between two SCF runs.", "lost_moment": "An atom or the cell lost its initial magnetic moment.", "changed_spin": "The magnetic moment of an atom or the cell changed by 0.0 Bohr magnetons between two SCF runs.", "neb_end_point": "The last end point is at least 0.078 eV higher than another geometry on the same side of the energy maximum, so the barrier from this end point is underestimated.", "barrier_in_doubt": "The path is highest at an end point, so it has no barrier, to the accuracy of force_tolerance."}, "run_times": ["a first look at one charge, with several r²SCAN relaxations side by side, in our DFT code (101 atoms): 313 s on 16 vCPUs (AMD EPYC).", "a stretch of the search, which is many r²SCAN relaxations and elastic bands, in our DFT code, 4 runs (101 to 241 atoms): 383 to 6,273 s each on 16 vCPUs (AMD EPYC).", "r²SCAN single point, in our DFT code, 2 runs (101 atoms): 16 to 27 s each on 16 vCPUs (AMD EPYC).", "r²SCAN single point, at the higher cutoff and on the finer mesh, in our DFT code, 3 runs (241 atoms): 34 to 35 s each on 16 vCPUs (AMD EPYC).", "relaxations in r²SCAN and then in HSE06, in our DFT code (101 atoms): 54 s on 16 vCPUs (AMD EPYC).", "elastic bands in r²SCAN and then in HSE06, with their ends' relaxations, in our DFT code, 2 runs (101 atoms): 283 to 332 s each on 16 vCPUs (AMD EPYC).", "HSE06 single point, in our DFT code (101 atoms): 31 s on 16 vCPUs (AMD EPYC).", "r²SCAN single points that test a closed shell against spin-polarised states, in our DFT code, 3 runs (101 to 241 atoms): 42 to 123 s each on 16 vCPUs (AMD EPYC)."]}